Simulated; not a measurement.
{"material": "Pnma Cr₃C(001) on C2/m TiO(201)", "family": "joints between two conductors", "design": {"substrate": "TiO", "film": "Cr3C", "fit": 1}, "method": "One abrupt interface between two stoichiometric slabs in vacuum, at 0 K, with the film strained to the substrate. Indices are on the axes of each space group's standard setting. Each crystal was relaxed beforehand in r²SCAN+rVV10 in VASP. The learned potential PET-MAD ranked its faces and endings, and with D3 chose the arrangement, and but for magnetic metals and some other magnets set the film's thinning and inner displacements and each slab's far face, which DFT holds as they are. r²SCAN+rVV10 in our DFT code (PAW, 480 eV, dipole correction) relaxed up to 6 Å on each side of the interface, and the same atoms of each slab alone, for up to three pairs of endings. The values are those of the pair with the highest work of separation less the cost of its two cuts, which is the potential's less what the bare slabs gain in DFT.", "check_against_measurements": {"summary": "The works were compared with published values for 30 pairs. The 6 pairs of solid elements, whose values rest on estimated surface energies, were 0.27 J/m² off (root mean square), but the 24 of a metal on a carbide, nitride or boride, mostly measured as liquid drops and then raised by 28% (the median by which the solid metals' calculated surface energies exceed their liquids' measured surface tensions), were 1.3 J/m² too high on average, and their differences hardly beat predicting none (1.15 against 1.26 J/m²). The work functions of 41 faces, nearly all of elements, were 0.31 eV off, and 0.11 eV too low on average. Works between other compounds, and the distance, are unchecked. About a fifth of the library was added after this comparison: most of its magnets, ordered alloys and semimetals, every crystal of over 24 atoms, and those with Pr, Nd or a noble gas.", "properties": {"work of separation": {"bar": "missed, with an error in a change of 1.18 J/m², against a bar of 0.45 and 1.44 for predicting no change", "least_change_taken_as_resolved": "1.45 J/m²"}, "contact potential": {"bar": "missed, with an error in a change of 0.41 eV, against a bar of 0.30 and 0.82 for predicting no change", "least_change_taken_as_resolved": "0.45 eV"}}}, "warnings": ["Nothing tests how far the two crystals would react in time, or whether this interface could be grown. Other faces, endings or oxygen contents can give very different values."], "substrate": {"formula": "TiO", "space_group": "C2/m", "lattice_lengths_A": [9.291, 4.128, 5.825], "face": "(201)", "cells_in_the_ending": 1, "outer_planes_before_relaxing": "TiO, TiO at 0.6 Å, Ti at 1.1 Å, TiO at 1.6 Å", "on_the_relaxed_bare_face": "each element's outermost atom lies at a depth of 0.0 Å for O and 0.2 Å for Ti", "bare_work_function_eV": 2.94}, "film": {"formula": "Cr3C", "space_group": "Pnma", "lattice_lengths_A": [5.187, 6.558, 4.47], "face": "(001)", "cells_in_the_ending": 1, "outer_planes_before_relaxing": "Cr₃, Cr₃ at 0.8 Å, C at 1.2 Å, C at 1.9 Å", "on_the_relaxed_bare_face": "each element's outermost atom lies at a depth of 0.0 Å for Cr and 1.1 Å for C", "note": "The lattice lengths are the unstrained crystal's, and the bare levels the strained film's.", "bare_work_function_eV": 4.43}, "fit": "2 cells of Cr₃C(001) on 2 of TiO(201), with [1-10] along [010], in 69.9 Å² and 176 atoms; the film is strained by +4.2% and −1.4% in the plane and −1.4% along its normal", "values": {"work_of_separation_J_per_m2": 4.15, "shortest_distance_across_A": 1.97, "contact_potential_eV": 1.49}, "standard_errors": {"work_of_separation_J_per_m2": 0.07, "contact_potential_eV": 0.07, "shortest_distance_across_A": 0.01}, "definitions": {"work_of_separation_J_per_m2": "The energy to part the interface into two relaxed slabs, with the film still strained.", "shortest_distance_across_A": "The shortest distance between an atom of the substrate and one of the film.", "contact_potential_eV": "The film's work function less the substrate's, on the bare faces that join.", "standard_errors": "Rough allowances for tied endings, a field in a slab, charge in r²SCAN's bands or a semimetal's gap on the k-mesh. They aren't statistical, and leave out the method's own error."}, "search": ["the learned potential PET-MAD, with D3's dispersion, relaxed 126 placings of 9 pairs of endings, and has a work of separation of 4.25 J/m² for this one", "TiO ends, before relaxing and in one cell of its face, in TiO, TiO at 0.6 Å, Ti at 1.1 Å, TiO at 1.6 Å", "Cr₃C ends, before relaxing and in one cell of its face, in Cr₃, Cr₃ at 0.8 Å, C at 1.2 Å, C at 1.9 Å"], "other_endings": ["in the same DFT with TiO ending in TiO, Ti at 0.6 Å, TiO at 1.1 Å, TiO at 1.6 Å, which ranks 0.11 J/m² behind: contact potential +1.36 eV and work of separation 4.00 J/m², with a bare work function of 3.07 eV for TiO and Cr–O nearest across (its joined cell's furthest atom, of Cr, moved 0.74 Å)", "in the same DFT with Cr₃C ending in C, Cr₃ at 0.4 Å, Cr₃ at 1.2 Å, C at 1.6 Å, which ranks 0.40 J/m² behind: contact potential +1.67 eV and work of separation 3.51 J/m², with a bare work function of 4.61 eV for Cr₃C and Cr–O nearest across (its joined cell's furthest atom, of C, moved 0.57 Å)", "another pair of endings ties with the first, in this ranking or in the potential's alone, so its values could have come first"], "bonding": "shortest distance across 1.97 Å (Cr–O, the film's atom first); contacts within 1.17 times their covalent radii and 0.7 Å of both atoms' shortest: Cr–O 7.2 per nm² at 1.97–2.10 Å, C–Ti 1.4 per nm² at 2.27 Å, Cr–Ti 28.6 per nm² at 2.51–3.16 Å", "structure": {"cell_A": [[-8.256, 0.0, 0.0], [-2.064, -8.467, 0.0], [0.0, 0.0, 38.4]], "symbols": "O Ti O O Ti Ti Ti O O Ti O Ti O O Ti Ti Ti O O Ti O Ti O O Ti Ti Ti O O Ti O Ti O O Ti Ti Ti O O Ti O Ti O O Ti Ti Ti O O Ti O Ti O O Ti Ti Ti O O Ti O Ti O O Ti Ti Ti O O Ti O Ti O O Ti Ti Ti O O Ti C C Cr Cr Cr Cr Cr Cr C C Cr Cr Cr Cr Cr Cr C C Cr Cr Cr Cr Cr Cr C C Cr Cr Cr Cr Cr Cr C C Cr Cr Cr Cr Cr Cr C C Cr Cr Cr Cr Cr Cr C C Cr Cr Cr Cr Cr Cr C C Cr Cr Cr Cr Cr Cr C C Cr Cr Cr Cr Cr Cr C C Cr Cr Cr Cr Cr Cr C C Cr Cr Cr Cr Cr Cr C C Cr Cr Cr Cr Cr Cr", "substrate_atoms": 80, "positions_from_the_learned_potential_A": [[-6.2, -0.75, 6.63], [-6.2, -2.48, 7.13], [-4.13, -2.7, 7.03], [-6.2, -4.61, 7.28], [-4.13, -4.64, 7.69], [-6.2, -6.41, 8.14], [-4.13, -8.32, 8.28], [-6.2, -8.42, 8.5], [-6.2, -1.94, 9.0], [-4.13, -1.99, 9.0], [-4.13, -3.96, 9.51], [-4.13, -5.95, 9.97], [-6.19, -5.98, 10.11], [-4.13, -7.96, 10.47], [-6.19, -8.02, 10.61], [-6.2, -1.47, 11.04], [-4.13, -3.36, 11.43], [-6.19, -3.45, 11.58], [-4.13, -5.38, 11.98], [-6.19, -5.45, 12.11], [-6.19, -7.44, 12.54], [-4.13, -0.95, 12.99], [-6.19, -0.98, 13.07], [-4.13, -2.96, 13.52], [-6.2, -3.02, 13.65], [-4.13, -4.95, 14.02], [-6.19, -6.87, 14.45], [-4.12, -6.93, 14.6], [-4.13, -0.41, 15.05], [-6.19, -0.47, 15.1], [-6.21, -2.42, 15.57], [-6.22, -4.41, 15.94], [-4.13, -4.53, 16.03], [-6.19, -6.43, 16.42], [-4.09, -6.51, 16.79], [-6.07, -8.4, 17.15], [-6.23, -1.7, 17.61], [-4.18, -1.93, 17.45], [-6.25, -3.77, 17.88], [-4.2, -3.9, 17.98], [-2.07, -0.75, 6.63], [-2.07, -2.48, 7.13], [-8.26, -2.7, 7.03], [-2.07, -4.61, 7.28], [-8.26, -4.64, 7.69], [-2.07, -6.41, 8.14], [-8.26, -8.32, 8.28], [-2.07, -8.42, 8.5], [-2.07, -1.94, 9.0], [-8.26, -1.99, 9.0], [-8.26, -3.96, 9.51], [-8.26, -5.95, 9.97], [-2.07, -5.98, 10.11], [-8.26, -7.96, 10.47], [-2.06, -8.02, 10.61], [-2.07, -1.47, 11.04], [-8.26, -3.36, 11.43], [-2.07, -3.45, 11.58], [-8.26, -5.38, 11.98], [-2.06, -5.45, 12.11], [-2.06, -7.44, 12.54], [-8.26, -0.95, 12.99], [-2.07, -0.98, 13.05], [-8.26, -2.96, 13.52], [-2.06, -3.02, 13.64], [-8.25, -4.96, 14.05], [-2.05, -6.88, 14.45], [-8.24, -6.93, 14.64], [-8.25, -0.41, 15.04], [-2.06, -0.48, 15.08], [-2.07, -2.44, 15.56], [-2.05, -4.46, 15.89], [-8.26, -4.59, 16.12], [-2.0, -6.45, 16.46], [-8.17, -6.64, 17.07], [-2.09, -8.39, 17.12], [-2.11, -1.82, 17.56], [-8.3, -1.92, 17.47], [-2.11, -3.95, 17.85], [-8.28, -3.88, 18.09], [-6.91, -5.5, 31.77], [-6.61, -0.22, 30.97], [-7.87, -4.17, 30.94], [-0.25, -0.0, 30.99], [-8.4, -6.74, 31.01], [-6.89, -1.98, 30.21], [-4.86, -0.33, 30.18], [-6.26, -6.34, 30.23], [-1.86, -6.64, 29.89], [-5.19, -7.77, 29.11], [-9.06, -8.13, 28.88], [-6.33, -4.03, 28.87], [-8.37, -5.65, 28.84], [-4.81, -6.11, 28.0], [-6.83, -7.72, 28.0], [-5.42, -1.81, 28.01], [-6.75, -5.63, 27.62], [-6.5, -0.35, 27.02], [-7.85, -4.18, 26.65], [-2.23, -8.32, 26.64], [-8.48, -6.75, 26.61], [-6.88, -1.97, 25.8], [-4.86, -0.4, 25.83], [-6.3, -6.3, 25.79], [-1.87, -6.7, 25.44], [-5.19, -7.75, 24.79], [-9.02, -8.15, 24.44], [-6.37, -4.01, 24.44], [-8.39, -5.58, 24.4], [-4.79, -6.11, 23.61], [-6.85, -7.71, 23.59], [-5.4, -1.8, 23.57], [-6.75, -5.66, 23.28], [-6.5, -0.37, 22.6], [-7.79, -4.23, 22.17], [-2.2, -8.34, 21.93], [-8.53, -6.82, 22.07], [-6.92, -1.93, 21.27], [-4.8, -0.4, 21.43], [-6.22, -6.18, 21.42], [-1.79, -6.72, 20.68], [-5.14, -7.61, 20.58], [-9.08, -8.06, 19.56], [-6.32, -3.79, 19.86], [-8.2, -5.64, 19.95], [-5.14, -6.12, 19.17], [-6.94, -7.62, 19.42], [-4.4, -1.81, 19.47], [-1.75, -1.27, 31.77], [-3.51, -4.46, 30.97], [-4.78, -8.4, 30.94], [-5.41, -4.23, 30.99], [-3.24, -2.51, 31.01], [-3.8, -6.22, 30.21], [-1.76, -4.56, 30.18], [-1.1, -2.11, 30.23], [-4.95, -2.41, 29.89], [-8.29, -3.54, 29.11], [-3.9, -3.9, 28.88], [-3.24, -8.26, 28.87], [-3.21, -1.42, 28.84], [-7.9, -1.88, 28.0], [-1.67, -3.49, 28.0], [-2.32, -6.05, 28.01], [-1.59, -1.39, 27.62], [-3.41, -4.58, 27.02], [-4.75, -8.42, 26.65], [-5.33, -4.09, 26.64], [-3.32, -2.52, 26.61], [-3.78, -6.2, 25.8], [-1.77, -4.64, 25.83], [-1.14, -2.07, 25.79], [-4.96, -2.47, 25.44], [-8.29, -3.51, 24.79], [-3.86, -3.92, 24.44], [-3.28, -8.25, 24.44], [-3.23, -1.35, 24.4], [-7.87, -1.86, 23.62], [-1.68, -3.52, 23.65], [-2.33, -6.05, 23.6], [-1.55, -1.44, 23.38], [-3.4, -4.63, 22.57], [-4.72, -8.4, 22.42], [-5.42, -4.08, 22.39], [-3.31, -2.52, 22.1], [-3.69, -6.35, 21.35], [-1.72, -4.72, 21.42], [-1.03, -2.2, 21.62], [-5.07, -2.51, 21.2], [-8.32, -3.49, 20.34], [-4.1, -4.24, 20.5], [-3.32, -7.67, 19.34], [-2.49, -0.93, 20.11], [-8.35, -1.56, 19.42], [-2.08, -3.28, 19.68], [-2.37, -5.66, 19.04]], "relaxed_positions_A": [[-6.2, -0.75, 6.63], [-6.2, -2.48, 7.13], [-4.13, -2.7, 7.03], [-6.2, -4.61, 7.28], [-4.13, -4.64, 7.69], [-6.2, -6.41, 8.14], [-4.13, -8.32, 8.28], [-6.2, -8.42, 8.5], [-6.2, -1.94, 9.0], [-4.13, -1.99, 9.0], [-4.13, -3.96, 9.51], [-4.13, -5.95, 9.97], [-6.19, -5.98, 10.11], [-4.13, -7.96, 10.47], [-6.19, -8.02, 10.61], [-6.2, -1.47, 11.04], [-4.13, -3.36, 11.43], [-6.19, -3.45, 11.58], [-4.13, -5.38, 11.98], [-6.19, -5.45, 12.11], [-6.19, -7.44, 12.54], [-4.13, -0.95, 13.0], [-6.2, -1.03, 13.08], [-4.14, -2.97, 13.48], [-6.2, -3.07, 13.71], [-4.13, -4.97, 14.05], [-6.19, -6.87, 14.46], [-4.12, -6.94, 14.63], [-4.13, -0.41, 15.06], [-6.18, -0.48, 15.14], [-6.21, -2.42, 15.62], [-6.23, -4.41, 15.95], [-4.14, -4.55, 16.05], [-6.19, -6.46, 16.44], [-4.1, -6.5, 16.85], [-5.96, -8.44, 17.23], [-6.24, -1.66, 17.69], [-4.2, -1.93, 17.52], [-6.28, -3.75, 17.91], [-4.21, -3.91, 18.0], [-2.07, -0.75, 6.63], [-2.07, -2.48, 7.13], [-8.26, -2.7, 7.03], [-2.07, -4.61, 7.28], [-8.26, -4.64, 7.69], [-2.07, -6.41, 8.14], [-8.26, -8.32, 8.28], [-2.07, -8.42, 8.5], [-2.07, -1.94, 9.0], [-8.26, -1.99, 9.0], [-8.26, -3.96, 9.51], [-8.26, -5.95, 9.97], [-2.07, -5.98, 10.11], [-8.26, -7.96, 10.47], [-2.06, -8.02, 10.61], [-2.07, -1.47, 11.04], [-8.26, -3.36, 11.43], [-2.07, -3.45, 11.58], [-8.26, -5.38, 11.98], [-2.06, -5.45, 12.11], [-2.06, -7.44, 12.54], [-8.26, -0.94, 13.01], [-2.07, -1.03, 13.07], [-8.26, -2.98, 13.48], [-2.06, -3.07, 13.69], [-8.25, -4.98, 14.08], [-2.05, -6.87, 14.45], [-8.25, -6.96, 14.68], [-8.27, -0.41, 15.06], [-2.07, -0.49, 15.11], [-2.07, -2.48, 15.58], [-2.04, -4.48, 15.88], [-8.26, -4.65, 16.18], [-2.03, -6.47, 16.46], [-8.19, -6.72, 17.16], [-2.16, -8.41, 17.16], [-2.12, -1.92, 17.6], [-8.31, -1.95, 17.51], [-2.12, -4.02, 17.88], [-8.29, -3.92, 18.13], [-6.95, -5.54, 31.81], [-6.65, -0.26, 31.01], [-7.91, -4.2, 30.98], [-0.29, -0.04, 31.03], [-8.44, -6.78, 31.05], [-6.93, -2.02, 30.25], [-4.9, -0.37, 30.23], [-6.3, -6.38, 30.27], [-1.9, -6.68, 29.93], [-5.23, -7.8, 29.15], [-9.1, -8.16, 28.93], [-6.37, -4.06, 28.92], [-8.41, -5.69, 28.88], [-4.85, -6.15, 28.05], [-6.87, -7.75, 28.04], [-5.46, -1.85, 28.05], [-6.79, -5.66, 27.67], [-6.54, -0.38, 27.06], [-7.89, -4.22, 26.69], [-2.27, -8.35, 26.68], [-8.52, -6.79, 26.65], [-6.92, -2.0, 25.84], [-4.9, -0.44, 25.87], [-6.34, -6.34, 25.84], [-1.91, -6.74, 25.48], [-5.23, -7.78, 24.84], [-9.06, -8.19, 24.49], [-6.41, -4.05, 24.48], [-8.43, -5.62, 24.45], [-4.85, -6.14, 23.67], [-6.9, -7.74, 23.66], [-5.43, -1.85, 23.6], [-6.82, -5.69, 23.29], [-6.52, -0.37, 22.63], [-7.84, -4.2, 22.21], [-2.23, -8.37, 21.99], [-8.52, -6.82, 22.11], [-6.95, -1.92, 21.29], [-4.82, -0.42, 21.47], [-6.27, -6.18, 21.42], [-1.82, -6.73, 20.77], [-5.18, -7.61, 20.6], [-9.1, -8.08, 19.63], [-6.33, -3.76, 19.9], [-8.28, -5.63, 19.98], [-5.15, -6.11, 19.21], [-6.94, -7.71, 19.44], [-4.39, -1.87, 19.55], [-1.79, -1.3, 31.81], [-3.55, -4.49, 31.01], [-4.82, -8.43, 30.98], [-5.45, -4.27, 31.03], [-3.28, -2.55, 31.05], [-3.84, -6.25, 30.25], [-1.8, -4.6, 30.23], [-1.14, -2.14, 30.27], [-4.99, -2.45, 29.93], [-8.33, -3.57, 29.15], [-3.94, -3.93, 28.93], [-3.28, -8.3, 28.92], [-3.25, -1.46, 28.88], [-7.94, -1.91, 28.05], [-1.71, -3.52, 28.04], [-2.36, -6.08, 28.05], [-1.63, -1.43, 27.67], [-3.45, -4.62, 27.06], [-4.79, -8.45, 26.69], [-5.37, -4.12, 26.68], [-3.36, -2.56, 26.65], [-3.82, -6.24, 25.84], [-1.81, -4.67, 25.87], [-1.18, -2.1, 25.84], [-5.0, -2.5, 25.48], [-8.33, -3.55, 24.84], [-3.9, -3.95, 24.49], [-3.32, -8.28, 24.48], [-3.27, -1.38, 24.45], [-7.9, -1.88, 23.67], [-1.72, -3.53, 23.71], [-2.38, -6.11, 23.65], [-1.61, -1.47, 23.38], [-3.44, -4.64, 22.63], [-4.79, -8.39, 22.46], [-5.46, -4.12, 22.42], [-3.32, -2.54, 22.18], [-3.73, -6.38, 21.43], [-1.73, -4.75, 21.53], [-1.06, -2.21, 21.63], [-5.1, -2.52, 21.25], [-8.33, -3.51, 20.36], [-4.07, -4.25, 20.58], [-3.39, -7.69, 19.35], [-2.51, -0.94, 20.15], [-8.33, -1.57, 19.45], [-2.07, -3.36, 19.74], [-2.38, -5.69, 19.13]], "largest_force_eV_per_A": 0.072}, "run_times": ["structure search with the learned potential PET-MAD and D3 (176 atoms): 679 s on 16 vCPUs (Intel Xeon).", "r²SCAN+rVV10 relaxation of a slab in our DFT code, 8 runs (80 to 176 atoms): 65 to 969 s each on 16 vCPUs (AMD EPYC, Intel Xeon).", "r²SCAN+rVV10 single point of a slab in our DFT code, 7 runs (80 to 176 atoms): 54 to 750 s each on 16 vCPUs (AMD EPYC, Intel Xeon)."]}